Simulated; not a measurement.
{"formula": "C4H6O7Sr", "space_group": "P2_1", "property": "surface energy and band edges", "of": {"face": "(1 0 0)", "termination": "O, with half a plane of H at 0.24 Å and H at 0.67 Å beneath it as cut"}, "method": {"name": "r²SCAN+rVV10 on a slab, with HSE06 for the band edges that are marked so", "program": "dft", "known_error": "In our tests on ten faces, ionisation energies were on average 0.4 eV off in HSE06 and 0.8 in r²SCAN, and up to 1.1 and 1.7 too low (MgO), and seven faces' affinities 0.3 and 0.4 eV off on average, and up to 0.9 and 1.2; the surface energy is untested."}, "notes": ["The band edges are the crystal's own, and leave out the face's states in the gap.", "The cut isn't flat, but goes round some atoms.", "The cut breaks 3.7 Sr–O (2.53 Å) bonds per nm², besides 7.3 H···O (1.58 to 1.85 Å) hydrogen bonds, for the two new faces together.", "The slab is bare and stoichiometric. A learned potential (PET-OMat) chose its cut and starting positions, from which r²SCAN+rVV10 relaxed it, with its middle held. A reconstruction may have been missed.", "The remaining notes are on the crystal's structure and ground state.", "The gap in r²SCAN+rVV10 is typically 20 to 30% too narrow, by our tests."], "caution": "Some of these results are doubtful; see the notes after them.", "structure": {"cell": {"a": 6.537, "b": 7.041, "c": 7.748, "beta": 98.17}, "sites": [["Sr", "2a", 0.1062, -0.0011, 0.105], ["H", "2a", 0.0925, 0.1452, 0.4608], ["H", "2a", 0.2144, 0.7451, 0.5362], ["H", "2a", 0.3578, 0.1602, 0.8221], ["H", "2a", 0.3786, 0.2106, 0.4096], ["H", "2a", 0.438, 0.5292, 0.4045], ["H", "2a", 0.5049, 0.0348, 0.9515], ["C", "2a", 0.1465, 0.4929, 0.2514], ["C", "2a", 0.2066, 0.5937, 0.5674], ["C", "2a", 0.2865, 0.4753, 0.4263], ["C", "2a", 0.3512, 0.5556, 0.7373], ["O", "2a", 0.0011, 0.5399, 0.5819], ["O", "2a", 0.0781, 0.344, 0.1744], ["O", "2a", 0.1106, 0.6571, 0.1895], ["O", "2a", 0.2788, 0.4987, 0.8693], ["O", "2a", 0.3043, 0.2867, 0.49], ["O", "2a", 0.3698, 0.0371, 0.8778], ["O", "2a", 0.4583, 0.0803, 0.2676]], "relaxed_in": "r²SCAN+rVV10", "starting_structure": "a measured one from the Crystallography Open Database", "slab": {"atoms": 108, "thickness_A": 19.4, "surface_cell": {"a": 7.04, "b": 7.75, "gamma": 90.0}}}, "values": {"surface_energy_J_per_m2": 0.37, "ionisation_energy_eV": 6.95, "electron_affinity_eV": 1.75, "ionisation_energy_hse06_eV": 7.78, "electron_affinity_hse06_eV": 1.26, "gap_at_face_eV": 4.91, "filled_surface_states_above_valence_top_eV": 0.29, "tensile_surface_stress_averaged_over_directions_N_per_m": 0.1, "outer_atoms_move_out_from_slab_middle_A": {"O": -0.17}}, "ground_state": {"method": "r²SCAN+rVV10", "program": "dft", "energy_above_hull_meV_per_atom": 120, "magnetic_order": "none"}, "notes_on_the_results": {"notes": ["Relaxing moves H atoms by up to 1.5 Å, so the values are of a face that has rearranged, and may no longer end as it was cut.", "The remaining notes are on the crystal's structure and ground state.", "Learned potentials relaxed some other structures of this formula and put them higher, and DFT didn't calculate them, so one may still be lower."]}, "run_times": {"this_property": ["The learned potential PET-OMat, first guess at the structure, which DFT may not use (36 atoms): 21 s on 4 vCPUs (AMD EPYC).", "The learned potential PET-OMat, screening and relaxations of candidate slabs, 5 runs: from 4.2 min (at most 128 atoms, 1 face) to 18 min (at most 128 atoms, 10 faces) on 16 vCPUs (AMD EPYC), summing to 39 min.", "r²SCAN+rVV10 single point, 14 runs: from 8 s (36 atoms, 36 k-points) to 90 s (108 atoms, 12 k-points, cell with vacuum) on 16 vCPUs (AMD EPYC), summing to 5.9 min.", "r²SCAN+rVV10 relaxation in a fixed cell, 6 runs (cell with vacuum): from 52 s (72 atoms, 6 k-points, 12 steps) to 84 s (108 atoms, 6 k-points, 17 steps) on 16 vCPUs (AMD EPYC), summing to 6.9 min.", "r²SCAN+rVV10 single point with band energies, 4 runs: from 6 s (36 atoms, 3×3×3 k-mesh, bands at 1 k-point) to 62 s (108 atoms, 12 k-points, bands at 16 k-points, cell with vacuum) on 16 vCPUs (AMD EPYC), summing to 2.9 min.", "r²SCAN+rVV10 single point with band energies (36 atoms, 24 k-points, bands at 1 k-point): 18 s on 4 vCPUs (AMD EPYC).", "HSE06 single point with band energies (36 atoms, 3×3×3 k-mesh, bands at 4 k-points): 20 s on 16 vCPUs (AMD EPYC).", "HSE06 single point, 3 runs (72 atoms, 4 k-points, cell with vacuum): 45 to 63 s each on 16 vCPUs (AMD EPYC), summing to 2.8 min.", "Together these used 15 vCPU-hours.", "These runs were for 4 cuts of its faces together."]}}